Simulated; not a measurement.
{"formula": "Y2W2O9", "space_group": "P2_1/c", "property": "relaxed structure and formation energy", "method": {"name": "r²SCAN", "program": "dft", "known_error": "On oxides and halides in our tests, it missed measured formation enthalpies by 0.07 eV per atom and volumes by 1% on average. Its competing phases and elements may have used any of our builds. Put on one zero, their energies agreed within 0.13 meV per atom in nine of ten, but about one magnetic run in fifty ended in another state."}, "notes": ["A learned potential took the relaxation's first steps, and DFT finished it. No distortion of lower symmetry was looked for, except any that an order of spins or orbitals brings, so the crystal may be unstable against one.", "The values with spin–orbit coupling rest on a further run, with no atom moved. All the others leave it out.", "The hull is built from a list of measured and predicted phases of these elements, in the same method. Most of those were relaxed by a learned potential and then loosely by DFT, which in a few left the potential's cell as it was.", "In our tests the cohesive energies of 22 transition metals missed by 0.4 eV per atom on average, and a compound carries its elements' errors in proportion.", "A label such as Y1 counts that element's sites, in the structure's order.", "The formation energy is relative to hcp Y (ferromagnetic in r²SCAN, unlike the real metal; the moments lower that metal by about 40 meV per Y atom), bcc W and O₂ molecules.", "In a wide-gap oxide of Ti, V, Nb, Ta, Mo or W, the gap in r²SCAN is typically 0 to 15% below the measured edge of absorption, by our tests."], "structure": {"cell": {"a": 7.537, "b": 9.627, "c": 9.131, "beta": 108.05}, "sites": [["Y", "4e", 0.2069, 0.0482, 0.4306], ["Y", "4e", 0.2723, 0.0588, 0.8412], ["W", "4e", 0.0768, 0.7223, 0.4633], ["W", "4e", 0.436, 0.7441, 0.2674], ["O", "4e", -0.0022, 0.5916, 0.3175], ["O", "4e", 0.0537, 0.1038, 0.6077], ["O", "4e", 0.0941, 0.2046, 0.9319], ["O", "4e", 0.2358, 0.6336, 0.1455], ["O", "4e", 0.2482, 0.6819, 0.8665], ["O", "4e", 0.2745, 0.6197, 0.5814], ["O", "4e", 0.3923, 0.2114, 0.3351], ["O", "4e", 0.4372, 0.0931, 0.6536], ["O", "4e", 0.4891, 0.1125, 0.0884]], "relaxed_in": "r²SCAN", "before_relaxation": {"source": "a calculated one from the Alexandria database", "space_group": "P2_1/c", "cell": {"a": 7.688, "b": 9.766, "c": 9.241, "beta": 108.24}, "sites": [["Y", "4e", 0.2026, 0.0536, 0.4269], ["Y", "4e", 0.2728, 0.0583, 0.8449], ["W", "4e", 0.0816, 0.7288, 0.4662], ["W", "4e", 0.4355, 0.749, 0.2651], ["O", "4e", 0.0064, 0.594, 0.3197], ["O", "4e", 0.0533, 0.1019, 0.6103], ["O", "4e", 0.0936, 0.2042, 0.933], ["O", "4e", 0.2337, 0.6337, 0.1411], ["O", "4e", 0.2519, 0.6775, 0.8653], ["O", "4e", 0.2801, 0.6195, 0.5847], ["O", "4e", 0.3901, 0.2123, 0.336], ["O", "4e", 0.4263, 0.0944, 0.6495], ["O", "4e", 0.4939, 0.1116, 0.092]]}}, "values": {"formation_energy_eV_per_atom": -3.009, "energy_above_hull_meV_per_atom": 14, "cohesive_energy_eV_per_atom": 6.84, "band_gap_eV": 3.64, "gap_is_direct": true, "least_direct_gap_eV": 3.64, "density_g_per_cm3": 7.27, "volume_Å3_per_atom": 12.11, "magnetic_order": "none", "formation_energy_with_spin_orbit_eV_per_atom": -3.001, "band_gap_with_spin_orbit_eV": 3.62, "least_direct_gap_with_spin_orbit_eV": 3.62, "dimensions_of_bonding": 3, "is_polar": false, "nearest_neighbours_Å": {"W–O": 1.79, "Y–O": 2.27}, "neighbours": {"Y1": "8 O at 2.27 to 2.59 Å [2 more O at 3.29 to 3.30 Å]", "Y2": "9 O at 2.27 to 2.78 Å [1 more O at 3.32 Å]", "W1 and W2": "6 O at 1.79 to 2.21 Å [WO₆ octahedron, uneven bonds, angles 74 to 110°]", "O1, O3, O7, O8 and O9": "1 W at 1.79 to 1.86 Å and 2 Y at 2.27 to 2.53 Å", "O2": "1 W at 1.95 Å and 3 Y (1 at 2.30, 1 at 2.32 and 1 at 2.39 Å)", "O4": "2 W at 1.90 and 2.21 Å (104° apart) and 2 Y at 2.53 and 2.59 Å", "O5": "2 W at 2.00 and 2.03 Å (132° apart) and 1 Y at 2.34 Å", "O6": "2 W at 1.83 and 2.19 Å (107° apart) and 1 Y at 2.78 Å"}, "shortest_distances_of_other_pairs_Å": {"W–W": 3.24, "Y–W": 3.28, "Y–Y": 3.63}, "lowest_mixture_of_other_formulas": [{"formula": "Y2W3O12", "space_group": "C2/c", "share_of_atoms": 0.654, "formation_energy_eV_per_atom": -2.866, "structure_is_by_analogy": true}, {"formula": "Y2WO6", "space_group": "P2/c", "share_of_atoms": 0.346, "formation_energy_eV_per_atom": -3.321, "structure_is_from": "the Materials Project"}], "energy_above_that_mixture_meV_per_atom": 14}, "notes_on_the_results": {"notes": ["Through its 8 O, Y1 shares faces with 1 Y and 1 W, edges with 3 Y and 1 W, and corners with 5 W. Through its 9 O, Y2 shares a face with 1 Y, edges with 3 Y and 3 W, and corners with 5 W. Through its 6 O, W1 shares a face with 1 Y, edges with 2 Y and 1 W, and corners with 4 Y and 1 W (W–O–W 132°). Through its 6 O, W2 shares edges with 2 Y and 1 W, and corners with 6 Y and 1 W (W–O–W 132°).", "Another structure of this formula, one from the Materials Project in space group P-1, lies 28 meV per atom above the crystal.", "No moments survive from a start with parallel spins.", "The band gap is direct, at a point near k = (0, 0.22, 0). The valence bands are as high at a point near k = (0.08, 0, 0.01), to within 0.01 eV. Here k is in the reciprocal axes of the conventional cell."]}, "run_times": {"relaxation_and_ground_state": ["The learned potential PET-MAD, first guess at the structure, which DFT may not use (52 atoms): 15 s on 4 vCPUs (AMD EPYC).", "r²SCAN single point, 2 runs (52 atoms): 3 s (20 k-points, spin-polarised) and 3 s (72 k-points) on one H100 GPU.", "r²SCAN relaxation (52 atoms, 20 k-points, 6 steps): 16 s on 16 vCPUs (AMD EPYC).", "r²SCAN single point with band energies, 3 runs (52 atoms, 20 k-points): from 12 s (bands at 10 k-points) to 47 s (bands at 69 k-points) on 16 vCPUs (AMD EPYC), summing to 72 s.", "r²SCAN single point (52 atoms, 12 k-points): 20 s on 4 vCPUs (AMD EPYC).", "r²SCAN+SOC single point with band energies (52 atoms, 12 k-points, bands at 15 k-points): 49 s on 16 vCPUs (AMD EPYC).", "Together these used 39 vCPU-minutes and 6 s of an H100."]}}